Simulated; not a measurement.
{"formula": "C10H10O4", "space_group": "P2_1/c", "property": "Bader charges", "method": {"name": "r²SCAN+rVV10, with Bader's analysis of the density", "program": "our DFT code", "known_error": "In our tests on over 100 crystals, our DFT code's and VASP's mean charges of an element differed by 0.01 e in the median, and by about 0.3 e at most, in perchlorates, where our DFT code's match a calculation with all the electrons."}, "notes": ["Sites are numbered by element in the order of the structure's list, and are given only where an element's atoms differ by 0.05 e or more.", "A Bader charge is not an oxidation state: in a salt it's usually smaller, and in an alloy it also counts how the atoms share the space.", "Our own script averages the atoms' charges, and gives any maximum of the density on a bond between two like atoms of a non-metal or metalloid to those atoms.", "The remaining notes are on the crystal's structure and ground state.", "In a crystal of molecules, the gap in r²SCAN+rVV10 was typically 35 to 45% narrower than by G₀W₀ in our tests."], "caution": "The crystal's structure or ground state is in some doubt; see the notes after the results.", "structure": {"cell": {"a": 7.191, "b": 5.548, "c": 11.489, "beta": 101.86}, "sites": [["C", "4e", 0.0469, 0.2172, 0.4518], ["C", "4e", 0.0765, 0.5549, 0.116], ["C", "4e", 0.1243, 0.1618, 0.5699], ["C", "4e", 0.3124, 0.7423, 0.259], ["C", "4e", 0.3795, 0.7188, 0.8889], ["H", "4e", 0.0814, 0.116, 0.9121], ["H", "4e", 0.2203, 0.215, 0.1257], ["H", "4e", 0.2644, 0.7237, 0.9371], ["H", "4e", 0.4786, 0.6358, 0.422], ["H", "4e", 0.4556, 0.5483, 0.9026], ["O", "4e", 0.1501, 0.6074, 0.2354], ["O", "4e", 0.3885, 0.6844, 0.6815]], "relaxed_in": "r²SCAN+rVV10", "starting_structure": "a measured one from the Crystallography Open Database"}, "values": {"mean_charges_e": {"C": 0.4, "H": 0.08, "O": -1.21}, "charges_of_unlike_sites_e": {"C1": 0.0, "C2": 0.44, "C3": 0.0, "C4": 1.6, "C5": -0.03, "O1": -1.17, "O2": -1.25}, "mean_basin_volumes_Å3": {"C": 9.2, "H": 6.1, "O": 16.5}}, "ground_state": {"method": "r²SCAN+rVV10", "program": "our DFT code", "energy_above_hull_meV_per_atom": 206, "magnetic_order": "none"}, "notes_on_the_results": {"notes": ["The basins leave out 2% of the cell, where the density is under 0.001 electrons per bohr³.", "The remaining notes are on the crystal's structure and ground state.", "Its volume ends 9% smaller and its cell's a ends 7% shorter than in the measured structure from which it began. The calculation leaves out thermal and zero-point expansion."]}, "run_times": {"this_property": ["Our DFT code, r²SCAN+rVV10 single point with Bader charges (48 atoms, 96 k-points): 20 s on 16 vCPUs (AMD EPYC)."]}}